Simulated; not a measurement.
{"material": "Zn0.67Mg0.33O with S on 8.33% of the anion sites, stress-free", "series": ["Zn0.67Mg0.33O with n S on anion sites, in a cell of 48 formula units, stress-free: the number n changes"], "method": "Plane-wave PAW DFT in our DFT code, with static nuclei, in a neutral periodic cell of 48 formula units, Zn32Mg16O44S4. Structures were searched with the learned potential PET-MAD, which also proposed the steps, and relaxed on r²SCAN+rVV10's forces at the k-point (¼, ¼, ¼). Values in r²SCAN, PBEsol and LDA are each relaxed again in that functional, on its own lattice, and HSE06's are single points on the r²SCAN+rVV10 structures. Energies, gaps and charges are taken on four k-points that include Γ, after a search for lower electronic states, which also tries spin in the main method, and in the others if the gap is narrow. A gap is between the last filled and the first empty level there, a defect's included. The smooth cutoff is centred at 570 eV, or 510 eV in HSE06. The cell's size and c/a are free, and it keeps its hexagonal shape. The cations are in one fixed quasi-random arrangement. Coordinations are Hoppe's effective ones, with their weighted bond lengths. The dopants' and vacancies' sites aren't searched again in the reversed state, so it can differ in energy. Uniform reversal is a climbing elastic band on which the columns of atoms along c are held in step. The atoms are otherwise free. A barrier is its top over the starting state. That top wasn't tested for a second unstable direction, so a lower way may lie beside it. The polarisation is half the charge that a reversal moves along c, by Berry phases. Those phases, and the images' and the reversed state's energies, are at (¼, ¼, ¼). The steepest slope is the field along c at which the band's own path would run downhill throughout. Nothing is relaxed in a field, so it only estimates the intrinsic coercive field. Real films switch by nuclei and moving walls, at lower fields. The free path holds no atoms, and its barrier depends on the cell's size. It was searched with PET-MAD, on which its way between the saddles rests. The other methods have only the saddle that is highest in the main one.", "known_errors": ["The checks against measurements give mean differences, for r²SCAN+rVV10 unless another method is named. Our marks were set beforehand. A value's is in brackets, and changes between compositions or stresses have to be within 50% of their size, with 80% going the right way.", "The polarisation, against the remanent one of AlScN, AlBN, AlYN, AlGdN, GaScN and ZnMgO films: 7% off on 15 values (mark 10%); the changes are 37% off; 6 of 6 go the right way. This met our marks.", "The steepest slope of a uniform reversal's energy against its polarisation, in stress-free cells, against alloy films' coercive fields: 4.0 times as large on 9 values (mark 50%). This missed our marks. In clamped AlScN it's 6 times. Films switch by nuclei and moving walls.", "That slope's relative changes, against those of coercive fields: the changes are 39% off; 12 of 14 go the right way. This met our marks.", "Barriers have no measured values. Other dopants weren't checked, nor the effects of vacancies.", "VASP's r²SCAN+rVV10 differs by 1% on 6 barriers (of 228 meV per formula unit on average).", "In undoped crystals, on 24 barriers (of 409 meV per formula unit on average), the differences from the RPA are 3% for r²SCAN+rVV10, 4% for r²SCAN, 8% for PBEsol, 4% for LDA and 2% for HSE06.", "The free path is searched twice, the second time harder, and the lower sound one is kept. ", "Our DFT code warns that the Berry phases' mesh is coarse, but 2×2×4 k-points changed 7 polarisations by 0.2% at most.", "Another quasi-random arrangement of the dopants changed 12 uniform barriers by 4% on average, and 19 meV per formula unit at most."], "starting_state": {"r²SCAN+rVV10": {"a_A": 3.282, "c_A": 5.244, "c_over_a": 1.598, "mean_u": 0.3821, "least_and_most_buckling_of_a_column_A": [0.31, 0.67], "volume_per_cation_site_A3": 24.45, "by_element": {"Zn": {"coordination": 3.8, "bond_A": 1.99, "bader_charge_e": 1.24}, "Mg": {"coordination": 4.0, "bond_A": 1.972, "bader_charge_e": 1.74}, "S": {"coordination": 4.0, "bond_A": 2.27, "bader_charge_e": -1.02}, "O": {"coordination": 4.0, "bond_A": 1.976, "bader_charge_e": -1.44}}}, "gap_eV": {"r²SCAN+rVV10": 2.02, "HSE06": 3.14}}, "uniform_reversal": {"by the layered hexagonal structure": {"motion": "Each buckled layer flattens, and buckles the other way.", "barrier_meV_per_formula_unit": {"r²SCAN+rVV10": 95.1, "r²SCAN": 104.0, "PBEsol": 99.0, "LDA": 98.2, "HSE06": 115.8}, "polarisation_uC_per_cm2": {"r²SCAN+rVV10": 80.1, "r²SCAN": 79.8, "PBEsol": 80.2, "LDA": 82.3}, "steepest_slope_as_a_field_there_and_back_MV_per_cm": {"r²SCAN+rVV10": [15.4, 14.4], "r²SCAN": [16.3, 15.4], "PBEsol": [15.3, 14.3], "LDA": [15.8, 14.4]}, "reversed_state's_energy_meV_per_formula_unit": {"r²SCAN+rVV10": 7.1, "r²SCAN": 7.1, "PBEsol": 7.7, "LDA": 8.0}, "r²SCAN+rVV10": {"anions'_mean_travel_against_the_cations_A": 1.229, "effective_charge_of_an_anion_over_that_travel_e": -1.99, "images": {"charge_switched_uC_per_cm2": [0.0, 6.0, 13.7, 23.6, 37.0, 55.8, 80.5, 104.9, 123.3, 136.4, 146.3, 154.1, 160.2], "energy_meV_per_formula_unit": [0.0, 6.8, 23.9, 46.2, 69.7, 88.6, 95.3, 89.0, 71.9, 50.8, 30.1, 13.7, 7.1], "largest_force_left_eV_per_A": 0.04}}, "top": {"r²SCAN+rVV10": {"a_A": 3.474, "c_A": 4.492, "c_over_a": 1.293, "mean_u": 0.4998, "least_and_most_buckling_of_a_column_A": [0.0, 0.03], "volume_per_cation_site_A3": 23.47, "by_element": {"Zn": {"coordination": 4.1, "bond_A": 2.039, "bader_charge_e": 1.26}, "Mg": {"coordination": 4.6, "bond_A": 2.033, "bader_charge_e": 1.74}, "S": {"coordination": 4.9, "bond_A": 2.278, "bader_charge_e": -1.04}, "O": {"coordination": 4.3, "bond_A": 2.027, "bader_charge_e": -1.45}}}, "gap_eV": {"r²SCAN+rVV10": 1.97, "HSE06": 3.01}}}}, "lowest_free_path_found": {"search": "PET-MAD relaxed 10 paths, towards 1 reversed state. The one that was kept, by its r²SCAN+rVV10 top, began as the route by the layered hexagonal structure, taken by single columns. It has 19 high summits in PET-MAD, of which r²SCAN+rVV10 refined 1.", "barrier_meV_per_formula_unit": {"r²SCAN+rVV10": 58.7, "r²SCAN": 54.2, "PBEsol": 52.6, "LDA": 59.1, "HSE06": 49.7}, "r²SCAN+rVV10": {"barrier_eV_per_cell": 2.82, "barrier_over_the_lowest_uniform_one": 0.62, "columns_at_the_top": {"under a fifth of the way": 13, "on their way": 1, "over four fifths of the way": 10}}, "top": {"r²SCAN+rVV10": {"a_A": 3.303, "c_A": 5.282, "c_over_a": 1.599, "mean_u": 0.4798, "least_and_most_buckling_of_a_column_A": [-0.67, 0.67], "volume_per_cation_site_A3": 24.96, "by_element": {"Zn": {"coordination": 3.7, "bond_A": 1.985, "bader_charge_e": 1.24}, "Mg": {"coordination": 4.0, "bond_A": 1.973, "bader_charge_e": 1.74}, "S": {"coordination": 4.0, "bond_A": 2.271, "bader_charge_e": -1.02}, "O": {"coordination": 3.9, "bond_A": 1.973, "bader_charge_e": -1.44}}}, "gap_eV": {"r²SCAN+rVV10": 2.0, "HSE06": 3.11}}}, "changes": {"from": "ZnO with Mg on 33.3% of the cation sites, stress-free", "the barrier to uniform reversal by the layered hexagonal structure, in meV per formula unit": {"r²SCAN+rVV10": 43.9, "r²SCAN": 44.2, "PBEsol": 39.7, "LDA": 41.8, "HSE06": 45.8, "methods_agree_on_the_sign": "yes"}, "the barrier on the lowest free path found, in meV per formula unit": {"r²SCAN+rVV10": 7.6, "r²SCAN": -5.6, "PBEsol": -6.7, "LDA": 2.8, "HSE06": -20.3, "methods_agree_on_the_sign": "no", "note": "The two paths differ in kind, as only one has its rows in step at its top."}, "the polarisation that reverses by the layered hexagonal structure, in μC/cm²": {"r²SCAN+rVV10": -2.4, "r²SCAN": -2.4, "PBEsol": -2.4, "LDA": -2.6, "methods_agree_on_the_sign": "yes"}}, "r²SCAN+rVV10_structure_at_the_top_by_the_layered_hexagonal_structure": {"cell_A": [[10.421, 0.0, 0.0], [0.0, 12.033, 0.0], [0.0, 0.0, 8.985]], "fractional_positions": {"Zn": "0.9999 0.9984 0.9709; 0.1731 0.2530 0.9735; 0.0022 0.1914 0.2144; 0.0027 0.0008 0.4712; 0.1715 0.2548 0.4683; 0.0011 0.1959 0.7278; 0.1892 0.4122 0.7208; 0.0006 0.6717 0.2180; 0.1863 0.9083 0.2218; 0.0033 0.5028 0.4499; 0.9999 0.6866 0.7211; 0.1869 0.9093 0.7192; 0.3338 0.1663 0.2165; 0.4989 0.4148 0.2182; 0.4833 0.2572 0.4703; 0.3366 0.5009 0.9731; 0.4992 0.7479 0.9705; 0.4983 0.9116 0.2160; 0.4985 0.7463 0.4706; 0.4983 0.9105 0.7256; 0.8320 0.2558 0.9749; 0.6675 0.1651 0.2045; 0.6638 0.9761 0.4704; 0.8506 0.2635 0.4677; 0.6630 0.1645 0.7377; 0.8115 0.4143 0.7232; 0.6617 0.5010 0.9747; 0.8114 0.9021 0.2156; 0.6629 0.4978 0.4656; 0.8314 0.7409 0.4669; 0.6631 0.6633 0.7210; 0.8111 0.9054 0.7266", "Mg": "0.1749 0.4188 0.2208; 0.0020 0.5027 0.9902; 0.1676 0.7491 0.9746; 0.1686 0.7502 0.4656; 0.3338 0.9991 0.9708; 0.4971 0.2511 0.9700; 0.3378 0.0009 0.4706; 0.3355 0.1651 0.7254; 0.4998 0.4145 0.7227; 0.3381 0.6648 0.2205; 0.3362 0.5016 0.4673; 0.3351 0.6641 0.7199; 0.6635 0.9955 0.9716; 0.8270 0.4216 0.2170; 0.8316 0.7445 0.9747; 0.6599 0.6633 0.2201", "S": "0.9962 0.0024 0.2232; 0.9974 0.0045 0.7188; 0.0010 0.4997 0.7149; 0.6686 0.1623 0.4693", "O": "0.1750 0.2531 0.2188; 0.0063 0.1800 0.4735; 0.1729 0.4183 0.4528; 0.1760 0.2543 0.7232; 0.0032 0.1780 0.9687; 0.1732 0.4197 0.9880; 0.0021 0.5006 0.2177; 0.1743 0.7458 0.2202; 0.0010 0.6726 0.4588; 0.1774 0.9136 0.4692; 0.1714 0.7481 0.7204; 0.0022 0.6700 0.9801; 0.1740 0.9129 0.9720; 0.3401 0.0027 0.2228; 0.4953 0.2518 0.2042; 0.3311 0.1664 0.4792; 0.4980 0.4159 0.4801; 0.3404 0.0001 0.7190; 0.4975 0.2506 0.7367; 0.3329 0.1632 0.9628; 0.4985 0.4182 0.9608; 0.3405 0.5022 0.2298; 0.4984 0.7488 0.2212; 0.3327 0.6663 0.4720; 0.4967 0.9097 0.4710; 0.3396 0.5013 0.7109; 0.5003 0.7461 0.7200; 0.3331 0.6646 0.9687; 0.4946 0.9118 0.9708; 0.6591 0.9952 0.2038; 0.8321 0.2567 0.2092; 0.8314 0.4225 0.4526; 0.6578 0.9963 0.7384; 0.8264 0.2561 0.7335; 0.6653 0.1653 0.9730; 0.8289 0.4245 0.9871; 0.6582 0.4993 0.2231; 0.8265 0.7411 0.2109; 0.6643 0.6638 0.4632; 0.8259 0.9027 0.4725; 0.6594 0.5014 0.7172; 0.8268 0.7440 0.7306; 0.6623 0.6646 0.9779; 0.8277 0.9096 0.9702"}}, "run_times": ["one route's r²SCAN+rVV10 relaxations and elastic bands in our DFT code, with starts and steps from PET-MAD (96 atoms): 560 s on 8 vCPUs (AMD EPYC 9755).", "a search for paths with PET-MAD, and its r²SCAN+rVV10 saddles in our DFT code, 2 runs (96 atoms): 2,141 to 6,047 s each on 16 vCPUs (AMD EPYC 9755).", "r²SCAN+rVV10 single points in our DFT code, with a search for lower electronic states and Bader charges (96 atoms): 590 s on 8 vCPUs (AMD EPYC 9755).", "the phases, bands and saddle relaxed again in r²SCAN, in our DFT code, with steps from PET-MAD (96 atoms): 372 s on 8 vCPUs (AMD EPYC 9755).", "r²SCAN single points in our DFT code, with a search for lower electronic states (96 atoms): 196 s on 8 vCPUs (AMD EPYC 9755).", "the phases, bands and saddle relaxed again in PBEsol, in our DFT code, with steps from PET-MAD (96 atoms): 320 s on 8 vCPUs (AMD EPYC 9755).", "PBEsol single points in our DFT code, with a search for lower electronic states (96 atoms): 145 s on 8 vCPUs (AMD EPYC 9755).", "the phases, bands and saddle relaxed again in LDA, in our DFT code, with steps from PET-MAD (96 atoms): 532 s on 8 vCPUs (AMD EPYC 9755).", "LDA single points in our DFT code, with a search for lower electronic states (96 atoms): 120 s on 8 vCPUs (AMD EPYC 9755).", "HSE06 single points in our DFT code, with a search for lower electronic states (96 atoms): 46 s on one H100.", "r²SCAN+rVV10 single points in our DFT code, with a search for lower electronic states and Berry phases (96 atoms): 280 s on 8 vCPUs (AMD EPYC 9755).", "r²SCAN single points in our DFT code, with a search for lower electronic states and Berry phases (96 atoms): 278 s on 8 vCPUs (AMD EPYC 9755).", "PBEsol single points in our DFT code, with a search for lower electronic states and Berry phases (96 atoms): 190 s on 8 vCPUs (AMD EPYC 9755).", "LDA single points in our DFT code, with a search for lower electronic states and Berry phases (96 atoms): 163 s on 8 vCPUs (AMD EPYC 9755)."]}